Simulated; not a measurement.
{"formula": "K2CO3", "space_group": "P2_1/c", "property": "orbital make-up of the electronic states", "method": {"name": "r²SCAN, with Löwdin's projections of the states", "program": "our DFT code", "known_error": "In our tests on 61 crystals, our DFT code and VASP agreed within 0.05 eV on a centre and 1 point on a share nine times in ten, but another choice of orbitals often changes a share by 10 to 60% of itself, and typically moves a centre by 0.1 eV, or by 0.3 for an early metal's d and 0.7 for a metal's p."}, "notes": ["Our DFT code projects the states on free atoms' orbitals, made orthogonal by Löwdin's method, and our own script averages over energy, so counts and shares are approximate.", "A shell's centre is the mean energy of the middle 80% of its filled states, over all its element's atoms, and its marks are the means around their 10% and 90% points. Its count includes its share of the bonds, so a formally empty shell has one too.", "What a shell has below the lowest energy that is counted, as in the 2s bands of N, O and F, is left out, so its count can be short.", "Energies are from the valence-band top, and states are counted down to −12 eV, or −17 for K 3p. A shell may have gaps between its marks, so its centre is a mean and needn't be a level. Weight in a distant band can pull a mark far out, and the centre too.", "The shares of the highest filled and the lowest empty state are means over any states that are degenerate with them. Those within 0.3 eV can differ, since a flatter band nearby can outweigh that state.", "The remaining notes are on the crystal's structure and ground state.", "The gap in r²SCAN is typically 20 to 30% too narrow, by our tests."], "caution": "Some of these results are doubtful; see the notes after them.", "values": {"filled_shells": {"K 3p": {"electrons_per_atom": 6.0, "centre_eV": -12.27, "lower_mark_eV": -12.5, "upper_mark_eV": -12.0}, "C 2p": {"electrons_per_atom": 1.4, "centre_eV": -5.71, "lower_mark_eV": -5.9, "upper_mark_eV": -5.6}, "O 2p": {"electrons_per_atom": 4.8, "centre_eV": -2.81, "lower_mark_eV": -6.4, "upper_mark_eV": -0.5}}, "shares_within_0.3_eV_of_the_valence_band_top_percent": {"O 2p": 98, "the rest": 2}, "shares_within_0.3_eV_of_the_conduction_band_bottom_percent": {"O 2p": 1, "C 2p": 1, "the rest": 98}, "shares_of_the_highest_filled_state_percent": {"O 2p": 99, "the rest": 1}, "shares_of_the_lowest_empty_state_percent": {"C 2p": 1, "the rest": 99}}, "structure": {"cell": {"a": 5.636, "b": 9.784, "c": 6.839, "beta": 99.38}, "sites": [["K", "4e", 0.2362, 0.2358, 0.4698], ["K", "4e", 0.2595, 0.5824, 0.2955], ["C", "4e", 0.2524, 0.5829, 0.7483], ["O", "4e", 0.0854, 0.6377, 0.8307], ["O", "4e", 0.235, 0.0431, 0.1905], ["O", "4e", 0.4375, 0.6536, 0.7201]], "relaxed_in": "r²SCAN", "starting_structure": "a measured one from the Crystallography Open Database"}, "ground_state": {"method": "r²SCAN", "program": "our DFT code", "energy_above_hull_meV_per_atom": 0, "magnetic_order": "none"}, "notes_on_the_results": {"notes": ["The highest energy at which K 3p holds most of the states is −11.89 eV, and the next band begins 3.95 eV above that.", "The rest of the states lies in shells that aren't named, such as most elements' outer s, or in no orbital, as between the atoms. At the conduction-band bottom it is so large that the named shells are a poor description. Most metals' empty p shells aren't projected on, so their neighbours' counts and shares take in part of that weight."]}, "run_times": {"this_property": ["Our DFT code, r²SCAN single point with density of states (24 atoms, 60 k-points, 540-point k-mesh for the density of states): 48 s on 16 vCPUs (AMD EPYC)."]}}